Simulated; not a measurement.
{"subject": "Segregation of S to the coincidence interface of Ir(111) with Ta-terminated WC-type TaN(0001)", "series": ["Guests at the coincidence interface of Ir(111) with Ta-terminated WC-type TaN(0001), in which the guest changes", "S at the interfaces of Ir (fcc), in which the other material or the faces that meet changes"], "method": "Plane-wave PAW r²SCAN, at a cutoff of 570 eV, with no spin–orbit coupling, zero-point energy or entropy. The periodic cell has 187 sites and one guest for every 1.02 nm² of the interface, 10.9 Å from its images. Its size is fixed, and its second interface, whose atoms are held, is 13.4 Å away across the Ir. The learned potential PET-MAD proposed forms at the interface from 84 starts, and from more in a second search. r²SCAN relaxed 9 of those forms, mostly the likeliest to be lowest. The perfect crystal, in a cell of 108 sites, was searched likewise. The starts had the guest both on sites and in holes, and an atom that it replaces goes to the perfect crystal. A guest beside a vacancy wasn't tried, and a large one may lie lower there. Nor was it tried on the sites of the TaN or inside that, where it may lie lower. Relaxations ran to 0.015 eV/Å, looser than the program's default, on 4 k-points with a Gaussian smearing of 0.25 eV. Each energy is a single point on 25 k-points, at a smearing of 0.15 eV, with a search for lower electronic states, extrapolated to no smearing. In those the program solves a few k-points and interpolates to the rest, which isn't its default, and the search's trials take a coarser mesh. The other cells' meshes are about as dense. The other methods are such single points on r²SCAN's lowest structures, scaled to their own volume of Ir: PBEsol (480 eV, lengths × 0.9959) and RPBE (480 eV, lengths × 1.011). Neighbours are an element's atoms up to 1.25 times as far as its nearest. A segregation energy is a form's energy less that of the guest's lowest form in the perfect crystal, so a negative one means that the interface binds it. Whether the guest would dissolve or precipitate isn't tested.", "known_errors": "In our tests on 6 cases at interfaces, twice the area moved the lowest segregation energy by 0.04 eV on average (8% of the mean size, and at most 0.11 eV), and the change in the work of separation by 0.07 eV on average (8% of the mean size, and at most 0.18 eV). Harder searches on other potentials found a form over 0.05 eV lower, in the bulk or at the interface, in none of 20 random cases, and on the faces in 4 of 20. None of those tests had a compound wire or SiO2. ", "lab_check": "Too few measurements could be compared to pass or fail our segregation energies at interfaces. Against the only one, a loosely measured enthalpy at Al's interface with Al₂O₃, r²SCAN bound the guest too weakly, by 57% of the measured size.", "clean_interface": {"method": "r²SCAN", "surface_cells_of_wire_and_partner": [16, 13], "angle_between_their_shortest_lattice_vectors_deg": 13.9, "wire_strain_percent": 0, "partner_principal_strains_percent": [2.7, 2.7], "wire_thickness_A": 13.4, "partner_thickness_A": 10.9, "wire_atoms_in_a_full_layer": 16, "wire_atoms_added_at_the_interface": 0, "wires_outer_layers": [{"atoms": 16, "spacing_from_the_partners_first_layer_A": 2.27}], "pairs_across_the_interface": {"Ir-N": {"shortest_A": 3.61}, "Ir-Ta": {"shortest_A": 2.5, "within_3.73_A": {"pairs_per_nm2": 52.7, "mean_A": 3.01}}}, "work_of_separation_J_m2": 6.1, "work_of_parting_one_layer_within_the_wire_J_m2": 3.76, "found_by": "learned potentials' searches over translations and the number of the wire's atoms, with the lowest forms relaxed in r²SCAN. The orientation and termination were chosen, and the interface was kept sharp."}, "in_the_perfect_crystal": [{"form": "in place of Ir", "r²SCAN": {"site_without_the_guest": {"neighbours": "12 Ir at a mean 2.72 Å", "Voronoi_volume_A3": 14.2}, "guest_off_that_site_A": 0.62, "guest_to_neighbours_A": {"Ir": [2.34, 2.34, 2.34, 2.35, 2.83, 2.83, 2.83, 2.83]}, "guest_Voronoi_volume_A3": 14.2, "largest_move_of_the_host_A": 0.05, "guest_Bader_charge_e": -0.19}}], "at_the_interface": [{"form": "in place of Ir, 0.4 Å from the plane", "such_places_per_nm2": 2.93, "r²SCAN": {"site_without_the_guest": {"neighbours": "1 Ta at a mean 2.50 Å and 9 Ir at a mean 2.70 Å", "Voronoi_volume_A3": 14.7}, "guest_off_that_site_A": 1.27, "guest_to_neighbours_A": {"Ir": [2.2, 2.22], "Ta": [2.27, 2.43, 2.56]}, "guest_Voronoi_volume_A3": 14.9, "largest_move_of_the_host_A": 0.27, "guest_Bader_charge_e": -0.82, "segregation_energy_eV": -1.31}}, {"form": "in place of Ir, 0.8 Å from the plane (the roomiest site)", "such_places_per_nm2": 2.93, "r²SCAN": {"site_without_the_guest": {"neighbours": "2 Ta at a mean 2.80 Å and 9 Ir at a mean 2.74 Å", "Voronoi_volume_A3": 15.0}, "guest_off_that_site_A": 0.73, "guest_to_neighbours_A": {"Ir": [2.28, 2.29, 2.57, 2.75, 2.8], "Ta": [2.41, 2.6]}, "guest_Voronoi_volume_A3": 14.1, "largest_move_of_the_host_A": 0.78, "guest_Bader_charge_e": -0.65, "segregation_energy_eV": -0.96}}, {"form": "in place of Ir, 0.5 Å from the plane", "such_places_per_nm2": 2.93, "r²SCAN": {"site_without_the_guest": {"neighbours": "3 Ta at a mean 2.85 Å and 9 Ir at a mean 2.75 Å", "Voronoi_volume_A3": 14.9}, "guest_off_that_site_A": 0.85, "guest_to_neighbours_A": {"Ir": [2.25, 2.35, 2.72], "Ta": [2.36, 2.45, 2.49]}, "guest_Voronoi_volume_A3": 14.8, "largest_move_of_the_host_A": 0.18, "guest_Bader_charge_e": -0.82, "segregation_energy_eV": -0.85}}, {"form": "interstitial, 0.3 Å from the plane, towards the TaN", "such_places_per_nm2": 0.98, "r²SCAN": {"nearest_site_of_the_clean_cell_A": 2.01, "guest_to_neighbours_A": {"Ta": [2.3, 2.3, 2.3], "Ir": [2.34, 2.34, 2.34], "N": [2.96, 2.96, 2.96]}, "guest_Voronoi_volume_A3": 12.7, "largest_move_of_the_host_A": 0.33, "guest_Bader_charge_e": -0.89, "segregation_energy_eV": -0.84}}, {"form": "in place of Ir, 0.6 Å from the plane", "such_places_per_nm2": 2.93, "r²SCAN": {"site_without_the_guest": {"neighbours": "3 Ta at a mean 2.88 Å and 9 Ir at a mean 2.74 Å", "Voronoi_volume_A3": 15.0}, "guest_off_that_site_A": 0.85, "guest_to_neighbours_A": {"Ir": [2.26, 2.29], "Ta": [2.39, 2.47, 2.61]}, "guest_Voronoi_volume_A3": 15.0, "largest_move_of_the_host_A": 0.12, "guest_Bader_charge_e": -0.77, "segregation_energy_eV": -0.8}}, {"form": "in place of Ir, 1.1 Å from the plane", "such_places_per_nm2": 2.93, "r²SCAN": {"site_without_the_guest": {"neighbours": "9 Ir at a mean 2.75 Å and 3 Ta at a mean 2.85 Å", "Voronoi_volume_A3": 14.9}, "guest_off_that_site_A": 0.45, "guest_to_neighbours_A": {"Ir": [2.36, 2.37, 2.44, 2.71], "Ta": [2.47, 2.52]}, "guest_Voronoi_volume_A3": 14.3, "largest_move_of_the_host_A": 0.47, "guest_Bader_charge_e": -0.62, "segregation_energy_eV": -0.5}}, {"form": "in place of Ir, 3.5 Å from the plane (the tightest site)", "such_places_per_nm2": 2.93, "r²SCAN": {"site_without_the_guest": {"neighbours": "12 Ir at a mean 2.71 Å", "Voronoi_volume_A3": 14.1}, "guest_off_that_site_A": 0.55, "guest_to_neighbours_A": {"Ir": [2.33, 2.35, 2.37, 2.37, 2.84, 2.86, 2.88, 2.9, 2.91]}, "guest_Voronoi_volume_A3": 14.2, "largest_move_of_the_host_A": 0.13, "guest_Bader_charge_e": -0.25, "segregation_energy_eV": -0.42}}], "lowest_form": {"segregation_energy_eV": {"r²SCAN": -1.31, "PBEsol": -1.23, "RPBE": -1.15}, "agreement": "The methods agree on the sign. In r²SCAN, PBEsol and RPBE the interface binds the guest. They span 0.16 eV, or 12% of the largest."}, "cohesion": {"method": "The cell is parted between its two materials by 13 Å of vacuum, with a dipole correction, and relaxed. The change in the work of separation is the guest's energy on the faces less that in its lowest form at the interface (Rice and Wang's measure), so a positive one strengthens it and a negative one embrittles it. This is ideal brittle parting, with no plasticity, and it matters only as far as the guest gathers there. r²SCAN relaxed 5 of the potential's forms on the faces. The two materials stay joined at the cell's second interface.", "lab_check": "This sort missed its lab check, of the sign of a guest's effect on adhesion. With the guest in the lowest form that counted on either face, r²SCAN (in some cases r²SCAN+rVV10) had the right sign in 12 of 13 cases where it lowers a measured adhesion, and in 6 of 11 where it raises one (3 of 11 before we found values on oxides' faces unsound, and stopped counting them). With the guest kept on the wire's face those were 9 of 13 and 9 of 11. Most of the measurements are loose, and a bare face can be far more reactive than a real one.", "doubts": ["Some of these results are doubtful; see the notes after them."], "with_the_guest_on_the_face_of_the_wire": {"form": "added, 1.7 Å beyond the outermost plane of the face of Ir", "r²SCAN": {"guest_to_neighbours_A": {"Ir": [2.29, 2.29, 2.29]}, "largest_move_of_the_host_A": 0.1, "guest_Bader_charge_e": -0.25, "change_in_work_function_eV": -0.11, "segregation_energy_eV": -5.04}, "change_in_work_of_separation_eV_per_guest": {"r²SCAN": -3.72, "PBEsol": -3.6, "RPBE": -3.54}}, "with_the_guest_on_the_face_of_the_other_material": {"form": "added, 1.7 Å beyond the outermost plane of the face of TaN", "r²SCAN": {"guest_to_neighbours_A": {"Ta": [2.47, 2.47, 2.47], "N": [3.13]}, "largest_move_of_the_host_A": 0.06, "guest_Bader_charge_e": -1.06, "change_in_work_function_eV": 0.06}}, "notes_on_the_results": {"doubts": ["In r²SCAN, on the faces, the cell without the guest is magnetic, which may be an artefact.", "The clean Ir parts more easily within itself, so this isn't where the joint would break, and its own atoms may also gain by staying on the other face."]}}, "structure": {"about": "The lowest form at the interface, relaxed in r²SCAN, in Å, from the guest outwards. The interface is normal to z.", "cell": [[10.875, 0.0, 0.0], [-5.437, 9.418, 0.0], [-5.437, 3.139, 24.319]], "atoms": "S 0.00 0.00 0.00; Ir -1.93 -0.53 -0.92; Ir -0.40 1.98 -0.92; Ta 1.60 -0.63 1.49; Ta -0.85 1.59 1.64; Ta -1.53 -1.30 1.59; Ir 2.30 1.76 -0.88; N -0.36 -0.08 3.05; Ir -0.47 0.31 -3.05; Ir -0.62 -2.98 -0.66; Ir 2.11 -2.79 -0.69; Ta 2.17 2.49 1.53; Ir 3.55 -0.58 -0.77; Ir 0.87 -2.05 -2.98; Ir -3.10 1.95 -0.69; Ir 2.25 0.25 -3.04; Ta 0.60 -3.47 1.56; N 2.61 0.67 2.98; Ir -1.82 -2.05 -3.04; N 0.46 2.82 3.01; Ta -3.75 0.87 1.55; Ir 0.96 2.64 -3.06; N 1.79 -2.24 3.01; Ir -3.21 -2.82 -0.71; Ir 1.02 4.18 -0.76; N -1.16 -2.98 3.03; Ir -3.20 0.32 -3.03; Ir -1.81 2.70 -3.01; N -2.47 2.08 3.05; N -3.26 -0.82 3.00; Ta 4.29 0.24 1.53; Ta 1.34 -0.56 4.40; Ir -4.58 -0.51 -0.68; Ir -1.81 4.30 -0.70; Ta 3.49 -2.79 1.53; Ta -0.01 4.49 1.54; Ta -0.76 1.60 4.44; Ta -1.59 -1.29 4.43; Ta -2.39 -4.09 1.54; Ta -2.91 3.72 1.57; Ir 3.61 -2.07 -3.00; Ir -0.46 -4.43 -2.97; Ir -0.45 -1.27 -5.22; Ir 3.65 2.62 -3.01; Ir 0.91 1.08 -5.25; Ta 2.16 2.34 4.41; Ta 0.50 -3.45 4.42; Ir -1.83 1.10 -5.22; Ir 2.25 -4.39 -2.95; N 4.70 -1.52 2.99; Ir 4.96 0.26 -3.00; Ir 4.99 -2.87 -0.70; Ta -3.69 0.88 4.42; Ir 2.25 -1.29 -5.22; N -0.33 -0.09 5.86; Ir -4.52 2.65 -2.96; N -1.62 4.98 3.03; Ta 4.26 0.17 4.41; Ir -5.84 1.79 -0.68; Ta 3.43 -2.73 4.41; Ir -4.54 4.23 -0.57; Ir -3.18 -1.26 -5.22; Ir -0.45 3.44 -5.22; N -5.36 1.39 3.03; Ta 0.07 4.51 4.42; Ir 0.90 -3.63 -5.19; N 2.58 0.65 5.85; Ir 3.62 1.08 -5.23; Ta -2.86 3.78 4.43; N 1.76 -2.25 5.84; N 0.49 2.81 5.86; Ir -1.79 -3.63 -5.22; Ta -4.52 -2.01 4.41; Ir 2.29 3.45 -5.23; N -1.18 -2.98 5.85; N -2.44 2.08 5.86; N -3.27 -0.82 5.85; Ta -5.81 3.13 1.58; Ta 6.35 -2.02 1.54; N -4.53 4.28 3.04; Ir -3.18 3.45 -5.20; Ir -4.55 1.11 -5.22; Ir 3.62 -3.64 -5.20; Ir 6.33 -2.06 -3.02; Ir 4.97 -1.27 -5.21; Ir 5.02 -4.41 -2.99; Ta 1.34 -0.57 7.29; Ta -0.76 1.59 7.30; Ir 0.92 -0.48 -7.44; Ta -1.59 -1.31 7.29; N 4.68 -1.53 5.85; Ir -1.80 -0.49 -7.43; Ir -0.46 1.87 -7.44; N -1.60 4.99 5.85; Ta -5.78 3.07 4.43; Ta 2.16 2.33 7.29; Ir -0.44 -2.85 -7.44; Ir 2.26 1.89 -7.45; N -5.36 1.36 5.85; N -4.11 -3.71 5.85; Ta 0.50 -3.47 7.27; Ta -3.69 0.87 7.28; Ir 2.27 -2.83 -7.43; N 6.77 -3.70 2.99; Ir 3.63 -0.46 -7.43; Ir -3.17 1.88 -7.42; Ir -7.23 4.04 -0.63; Ta 3.43 -2.74 7.28; N -4.53 4.27 5.85; Ta 0.06 4.49 7.29; Ir -5.88 3.44 -5.20; Ta -2.86 3.77 7.27; N -0.31 -0.12 8.71; N -7.45 3.58 3.02; Ta -4.53 -2.02 7.29; Ir 6.35 -3.63 -5.21; Ir 0.90 -5.18 -7.43; N 2.59 0.67 8.71; N 1.78 -2.28 8.67; Ir 4.98 1.90 -7.43; N 0.45 2.79 8.71; N -2.46 2.06 8.67; N -1.16 -3.01 8.67; N -3.26 -0.83 8.70; Ir 4.97 -2.84 -7.40; Ir 7.72 -4.40 -3.02; Ir -0.43 0.29 -9.66; Ir 3.60 -5.19 -7.43; Ir 6.35 -0.47 -7.40; Ta -5.79 3.06 7.27; Ta -6.62 0.16 7.28; Ir 0.94 -2.02 -9.65; Ir 2.27 0.35 -9.66; Ir -1.77 -2.08 -9.62; N 4.68 -1.53 8.70; Ir 0.88 2.66 -9.66; Ir -3.13 0.28 -9.62; N -1.63 4.96 8.67; N -7.47 3.54 5.85; Ir -1.81 2.64 -9.65; Ta 1.47 -0.63 10.16; N -5.36 1.38 8.67; Ta -0.87 1.50 10.16; Ta -1.51 -1.38 10.16; Ta -7.88 5.23 4.42; Ir 3.64 -1.98 -9.62; Ir -0.47 -4.41 -9.67; Ir 3.60 2.68 -9.66; N -4.53 4.25 8.65; Ta 2.14 2.46 10.16; Ir 2.26 -4.37 -9.66; Ir 5.00 0.37 -9.62; Ta -3.76 0.86 10.16; Ir -4.51 2.67 -9.66; Ir 6.32 -5.19 -7.43; Ir 7.71 -2.84 -7.40; Ta -0.03 4.45 10.16; Ta 3.46 -2.81 10.16; Ta -2.92 3.71 10.13; Ta -4.53 -2.03 10.14; Ir 6.34 -2.04 -9.55; Ir 4.93 -4.41 -9.62; Ta -7.88 5.22 7.28; N -7.46 3.56 8.67; Ir -0.36 -1.34 -11.95; Ta -5.80 3.13 10.13; Ir 0.91 1.11 -12.03; Ta -6.60 0.26 10.16; Ir -1.78 0.94 -11.97; Ir 2.41 -1.13 -11.97; Ir 0.90 -3.64 -11.94; Ir 3.67 1.24 -11.95; Ta -4.86 5.91 10.13; Ir 9.06 -5.19 -7.45; Ir 5.08 -1.17 -11.76; Ir 3.57 -3.50 -11.89; Ir 7.65 -4.41 -9.62; Ir 2.24 -5.92 -11.94; Ir 6.46 1.11 -11.89; Ir 6.24 -3.56 -11.76; Ta -7.85 5.28 10.16; N -9.56 5.70 8.70; Ir 7.72 -1.36 -11.76; Ir 4.86 -5.98 -11.95; Ir 7.54 -5.89 -11.97; Ir 9.01 -3.70 -11.89; Ir 10.47 -5.94 -11.94"}, "run_times": ["relaxations with the learned potential PET-MAD, which propose the guest's sites, 3 runs (108 to 187 atoms): 92 to 949 s each on 16 vCPUs (AMD EPYC, Intel Xeon).", "r²SCAN relaxation, 4 runs (108 to 109 atoms): 135 to 284 s each on 8 vCPUs (AMD EPYC).", "r²SCAN single point, with a search for lower electronic states, in the DFT code (108 atoms): 302 s on 16 vCPUs (AMD EPYC).", "r²SCAN single point, with a search for lower electronic states, in the DFT code, 5 runs (108 to 188 atoms): 52 to 698 s each on one H100.", "PBEsol stresses of the perfect crystal, for its lattice, in the DFT code (1 atoms): 5 s on 16 vCPUs (AMD EPYC).", "PBEsol single point, with a search for lower electronic states, in the DFT code (108 atoms): 154 s on 16 vCPUs (AMD EPYC).", "PBEsol single point, with a search for lower electronic states, in the DFT code, 3 runs (108 to 187 atoms): 21 to 55 s each on one H200.", "RPBE stresses of the perfect crystal, for its lattice, in the DFT code (1 atoms): 5 s on 16 vCPUs (AMD EPYC).", "RPBE single point, with a search for lower electronic states, in the DFT code (108 atoms): 244 s on 16 vCPUs (Intel Xeon).", "RPBE single point, with a search for lower electronic states, in the DFT code, 3 runs (108 to 187 atoms): 22 to 76 s each on one H200.", "r²SCAN relaxation, 11 runs (187 to 188 atoms): 329 to 961 s each on 16 vCPUs (AMD EPYC, Intel Xeon).", "r²SCAN single point, with a search for lower electronic states, in the DFT code (187 atoms): 1,683 s on 32 vCPUs (AMD EPYC).", "r²SCAN relaxation, 4 runs (187 to 188 atoms): 21 to 92 s each on one H100.", "r²SCAN single point, with a search for lower electronic states, in the DFT code, 7 runs (187 to 188 atoms): 93 to 296 s each on one H200.", "PBEsol single point, with a search for lower electronic states, in the DFT code, 4 runs (187 to 188 atoms): 50 to 75 s each on one H100.", "RPBE single point, with a search for lower electronic states, in the DFT code, 3 runs (187 to 188 atoms): 62 to 95 s each on one H100.", "r²SCAN relaxation, 2 runs (187 to 188 atoms): 51 to 54 s each on one H200.", "r²SCAN relaxation, 3 runs (187 to 188 atoms): 2,362 to 3,641 s each on 32 vCPUs (Intel Xeon).", "RPBE single point, with a search for lower electronic states, in the DFT code (188 atoms): 2,831 s on 32 vCPUs (Intel Xeon)."]}